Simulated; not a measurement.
{"formula": "Rb2SnCl6", "space_group": "Fm-3m", "property": "surface energy and band edges", "of": {"face": "(1 1 1)", "termination": "RbCl3, with Sn at 1.42 Å beneath it as cut"}, "method": {"name": "r²SCAN+rVV10 on a slab, with HSE06 for the band edges that are marked so", "program": "dft", "known_error": "In our tests on ten faces, ionisation energies were on average 0.4 eV off in HSE06 and 0.8 in r²SCAN, and up to 1.1 and 1.7 too low (MgO), and seven faces' affinities 0.3 and 0.4 eV off on average, and up to 0.9 and 1.2; the surface energy is untested."}, "notes": ["The cut breaks 13.8 Rb–Cl (3.54 Å) bonds per nm², for the two new faces together.", "The slab is bare and stoichiometric. A learned potential (PET-OMat) chose its cut and starting positions, from which r²SCAN+rVV10 relaxed it, with its middle held. A reconstruction may have been missed.", "The values leave out spin–orbit coupling.", "The remaining notes are on the crystal's structure and ground state.", "The gap of a halide in r²SCAN+rVV10 is typically 25 to 35% too narrow, by our tests."], "values": {"surface_energy_J_per_m2": 0.16, "ionisation_energy_eV": 7.14, "electron_affinity_eV": 4.21, "ionisation_energy_hse06_eV": 7.75, "electron_affinity_hse06_eV": 3.95, "gap_at_face_eV": 2.93, "tensile_surface_stress_averaged_over_directions_N_per_m": 0.1, "outer_atoms_move_out_from_slab_middle_A": {"Cl": 0.01, "Rb": -0.19}}, "structure": {"cell": {"a": 10.018}, "sites": [["Rb", "8c", 0.25, 0.25, 0.25], ["Sn", "4a", 0, 0, 0], ["Cl", "24e", 0.2438, 0, 0]], "relaxed_in": "r²SCAN+rVV10", "starting_structure": "a measured one from the Crystallography Open Database", "slab": {"atoms": 36, "thickness_A": 23.1, "surface_cell": {"a": 7.08, "b": 7.08, "gamma": 120.0}}}, "ground_state": {"method": "r²SCAN+rVV10", "program": "dft", "energy_above_hull_meV_per_atom": 0, "magnetic_order": "none"}, "run_times": {"this_property": ["The learned potential PET-OMat, first guess at the structure, which DFT may not use (9 atoms): 7 s on 4 vCPUs (AMD EPYC).", "The learned potential PET-OMat, screening and relaxations of candidate slabs, 3 runs (at most 128 atoms): from 48 s (1 face) to 5.2 min (7 faces) on 16 vCPUs (AMD EPYC), summing to 7.2 min.", "r²SCAN+rVV10 relaxation in a fixed cell, 6 runs (cell with vacuum): from 13 s (27 atoms, 9 k-points, 5 steps) to 65 s (72 atoms, 9 k-points, 4 steps) on 16 vCPUs (AMD EPYC), summing to 3.0 min.", "r²SCAN+rVV10 single point, 8 runs: from 7 s (9 atoms, 42 k-points) to 29 s (27 atoms, 4 k-points, cell with vacuum) on 4 vCPUs (AMD EPYC), summing to 2.5 min.", "r²SCAN+rVV10 single point, 4 runs (cell with vacuum): from 13 s (45 atoms, 2 k-points) to 42 s (72 atoms, 9 k-points) on 16 vCPUs (AMD EPYC), summing to 94 s.", "r²SCAN+rVV10 single point with band energies, 3 runs (cell with vacuum): from 17 s (36 atoms, 9 k-points, bands at 7 k-points) to 71 s (72 atoms, 9 k-points, bands at 15 k-points) on 16 vCPUs (AMD EPYC), summing to 2.2 min.", "r²SCAN+rVV10 single point with band energies, 2 runs (9 atoms, bands at 1 k-point): 5 s (3×3×3 k-mesh) and 6 s (4×4×4 k-mesh) on 4 vCPUs (AMD EPYC).", "HSE06 single point (9 atoms, 4×4×4 k-mesh): 11 s on 16 vCPUs (AMD EPYC).", "HSE06 single point, 3 runs (cell with vacuum): from 19 s (27 atoms, 4 k-points) to 73 s (45 atoms, 2 k-points) on 16 vCPUs (AMD EPYC), summing to 2.1 min.", "Together these used 4.5 vCPU-hours.", "These runs were for 3 cuts of its faces together."]}}